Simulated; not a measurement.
{"formula": "CsNa5Sb2", "space_group": "Immm", "property": "orbital make-up of the electronic states", "method": {"name": "r²SCAN+rVV10, with Löwdin's projections of the states", "program": "our DFT code", "known_error": "In our tests on 61 crystals, our DFT code and VASP agreed within 0.05 eV on a centre and 1 point on a share nine times in ten, but another choice of orbitals often changes a share by 10 to 60% of itself, and typically moves a centre by 0.1 eV, or by 0.3 for an early metal's d and 0.7 for a metal's p."}, "notes": ["Our DFT code projects the states on free atoms' orbitals, made orthogonal by Löwdin's method, and our own script averages over energy, so counts and shares are approximate.", "A shell's centre is the mean energy of the middle 80% of its filled states, over all its element's atoms, and its marks are the means around their 10% and 90% points. Its count includes its share of the bonds, so a formally empty shell has one too.", "Energies are from the valence-band top, and states are counted down to −17 eV. A shell may have gaps between its marks, so its centre is a mean and needn't be a level. Weight in a distant band can pull a mark far out, and the centre too.", "The shares of the highest filled and the lowest empty state are means over any states that are degenerate with them. Those within 0.3 eV can differ, since a flatter band nearby can outweigh that state.", "The empty d shell of Cs isn't projected on, so the other atoms' shares take in part of that weight.", "These states are calculated without spin–orbit coupling, which would split Cs 5p and Sb 5p.", "The remaining notes are on the crystal's structure and ground state.", "With spin–orbit coupling a gap in r²SCAN+rVV10 is usually too narrow, so it needn't be nearer the real one than the gap without."], "caution": "Some of these results are doubtful; see the notes after them.", "structure": {"cell": {"a": 5.303, "b": 9.389, "c": 12.23}, "sites": [["Cs", "2a", 0, 0, 0], ["Na", "2d", 0.5, 0, 0.5], ["Na", "8l", 0, 0.1751, 0.3026], ["Sb", "4j", 0.5, 0, 0.2557]], "relaxed_in": "r²SCAN+rVV10", "starting_structure": "a calculated one from the Alexandria database"}, "values": {"filled_shells": {"Cs 5p": {"electrons_per_atom": 6.0, "centre_eV": -9.56, "lower_mark_eV": -9.7, "upper_mark_eV": -9.5}, "Sb 5s": {"electrons_per_atom": 1.8, "centre_eV": -7.75, "lower_mark_eV": -7.9, "upper_mark_eV": -7.3}, "Sb 5p": {"electrons_per_atom": 4.7, "centre_eV": -0.81, "lower_mark_eV": -1.6, "upper_mark_eV": -0.3}}, "shares_within_0.3_eV_of_the_valence_band_top_percent": {"Sb 5p": 95, "the rest": 5}, "shares_within_0.3_eV_of_the_conduction_band_bottom_percent": {"Sb 5p": 22, "Sb 5s": 16, "the rest": 62}, "shares_of_the_highest_filled_state_percent": {"Sb 5p": 97, "the rest": 3}, "shares_of_the_lowest_empty_state_percent": {"Sb 5s": 20, "Sb 5p": 9, "the rest": 71}}, "ground_state": {"method": "r²SCAN+rVV10", "program": "our DFT code", "energy_above_hull_meV_per_atom": 48, "magnetic_order": "none"}, "notes_on_the_results": {"notes": ["The highest energy at which Cs 5p holds most of the states is −9.38 eV, and the next band begins 1.35 eV above that.", "The rest of the states lies in shells that aren't named, such as most elements' outer s, or in no orbital, as between the atoms. At the conduction-band bottom it is so large that the named shells are a poor description. Most metals' empty p shells aren't projected on, so their neighbours' counts and shares take in part of that weight.", "The remaining notes are on the crystal's structure and ground state.", "In r²SCAN+rVV10, a gap as narrow as this crystal's is often half the real one, or less."]}, "run_times": {"this_property": ["Our DFT code, r²SCAN+rVV10 single point with density of states (8 atoms, 7×7×7 k-mesh, 12×12×12 k-mesh for the density of states): 43 s on 16 vCPUs (Intel Xeon)."]}}